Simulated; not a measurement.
{"conductor": "Ru (hcp)", "space_group": "P6_3/mmc (194)", "shape": "a free-standing (0001) film", "atoms_in_the_bare_cut's_repeat": "Ru8", "cover_on_the_upper_face": "F", "nominal_thickness_nm_at_r²SCAN's_lattice": 1.71, "series": ["The (0001) films of Ru (hcp), with F on the upper face", "Covers on the 1.71 nm (0001) film of Ru (hcp)"], "about": "The ballistic conductance counts the channels that are open along the current, with the atoms at rest. It's the most that this perfect periodic structure could pass, with ideal contacts, and isn't a resistivity: a real line conducts far less once it's longer than a mean free path, and roughness can scatter its surface's states most.", "method": "Plane-wave PAW DFT in VASP, in r²SCAN, PBEsol and RPBE, at 450 eV, with the datasets F and Ru_pv, about 13 Å of vacuum and no dipole correction. The structure is r²SCAN's, and in PBEsol and RPBE it's scaled evenly to that method's own bulk volume, without being relaxed again. The self-consistent run, which gives the work function, has a Gaussian smearing of 0.06 eV, and k-points that span 60 Å or more. In its fixed potential we took the bands and their slopes at 170 k-points in r²SCAN. Our own script then continued each level linearly across its cell of that mesh, found the chemical potential at 300 K, and averaged the number of open channels over the electrons' energies. The bulk's values are calculated likewise, along the same direction. The nominal thickness is that of a layer that holds the conductor's atoms at the bulk's mean volume for an atom. The adsorption energy is over the bare film and half of a molecule of F2, at 0 K and with no zero-point energy, so a negative one binds. 1 fΩ m² is 10⁻¹⁵ Ω m², and one quantum is 77.5 µS.", "structure_found_by": "It's a flat cut through the crystal. It keeps r²SCAN's bulk lattice along its plane, in the shortest repeat. PBEsol relaxed all its atoms, both as cut and from a shaken start with no symmetry. The shaken one ended no lower, to within 5 meV, so r²SCAN then relaxed the other. Longer repeats and other packings weren't searched, so it needn't be the lowest form, and a real film might reconstruct or break up. One F atom in each 2 of those repeats was then set on the upper face at 6 places in turn, and the whole film was shaken and relaxed in PBEsol. Those ended up to 0.15 eV apart, and r²SCAN relaxed the lowest, in any symmetry that it nearly had and that cost it no energy. It did the same for the next that was over 0.02 eV higher, and this is the lower of the two. Other coverages, other orders and starts beneath the face weren't tried. The cover has one atom in every 2 repeats of the bare film, or 7.9 per nm². It's perfectly ordered, so it changes the bands but scatters nothing. Its atoms lie 2.7 Å apart, in rows that are 4.7 Å apart and run at 60° to [11-20] and 30° to [1-100]. r²SCAN's relaxation has 0.1 eV of smearing, and k-points that span 40 Å or more. With those it also tried a start with parallel moments and one with mixed signs. No moment of 0.1 μB stayed that lowers the cell by 3 meV, so the final runs start with no spin.", "tests": "Our sums gave free electrons' exact conductance within 1% in one, two and three dimensions, but they can miscount at a node or a small gap, usually upwards, unless the mesh there is very fine. Several metals' bulk conductances are within about 1% of those that a second code, our DFT code, gave by another method, and CoSi's and CuAl2's within 3%. A finer mesh moved most tested bulks' by at most about 1%. In seven films, of Cu, Ru, Mo, NiAl, MoP, CoSi and NbAs, a cutoff of 600 eV, 5 Å more vacuum, denser k-points or a finer mesh for the bands moved r²SCAN's conductance by at most 1.1%, its excess energy by 0.4% and its work function by 0.03 eV (0.7%). ", "lab_check": "The conductance hasn't been checked against measurements. The work functions missed our check, on 24 clean faces of ten elements, in films of 1.5 nm or more, against Derry, Kern and Worth's recommended values (as arXiv:1902.07811 quotes them). On average r²SCAN's were 0.28 eV (5.9%) off, PBEsol's 0.20 eV (4.2%) and RPBE's 0.41 eV (8.7%), mostly too low, where our mark was 5%. Their changes between faces were 38 to 43% off, against a mark of 35%, though about 89% had the right sign.", "results": {"r²SCAN": {"ballistic_conductance_along": {"[11-20]": {"in_quanta_of_2e2_over_h_per_nm_of_width": 28.6, "per_area_of_the_cross_section_per_fOhm_m2": 1.3, "the_bulk's_per_fOhm_m2": 1.46, "over_the_bulk's": 0.89, "over_the_bare_film's": 0.858, "quanta_with_the_chemical_potential_shifted_by_eV": {"-0.2": 28.3, "-0.1": 28.5, "+0.1": 28.7, "+0.2": 30.8}, "conductivity_over_the_bulk's_if_all_states_had_one_lifetime": 0.677}, "[1-100]": {"in_quanta_of_2e2_over_h_per_nm_of_width": 30.4, "per_area_of_the_cross_section_per_fOhm_m2": 1.38, "the_bulk's_per_fOhm_m2": 1.41, "over_the_bulk's": 0.981, "over_the_bare_film's": 0.922, "quanta_with_the_chemical_potential_shifted_by_eV": {"-0.2": 30.3, "-0.1": 30.6, "+0.1": 30.3, "+0.2": 31.8}, "conductivity_over_the_bulk's_if_all_states_had_one_lifetime": 0.772}}, "density_of_states_at_the_chemical_potential_per_eV_and_atom_of_the_conductor": 0.897, "the_bulk's_density_of_states": 0.771, "mean_of_the_two_faces'_work_functions_eV": 5.7, "adsorption_energy_eV_per_atom": -3.16}, "PBEsol": {"lengths_scaled_by": 0.9942, "ballistic_conductance_along": {"[11-20]": {"in_quanta_of_2e2_over_h_per_nm_of_width": 28.8, "per_area_of_the_cross_section_per_fOhm_m2": 1.31, "the_bulk's_per_fOhm_m2": 1.47, "over_the_bulk's": 0.894, "over_the_bare_film's": 0.852, "quanta_with_the_chemical_potential_shifted_by_eV": {"-0.2": 28.3, "-0.1": 28.5, "+0.1": 28.9, "+0.2": 30.8}, "conductivity_over_the_bulk's_if_all_states_had_one_lifetime": 0.68}, "[1-100]": {"in_quanta_of_2e2_over_h_per_nm_of_width": 30.6, "per_area_of_the_cross_section_per_fOhm_m2": 1.4, "the_bulk's_per_fOhm_m2": 1.42, "over_the_bulk's": 0.986, "over_the_bare_film's": 0.916, "quanta_with_the_chemical_potential_shifted_by_eV": {"-0.2": 30.4, "-0.1": 30.6, "+0.1": 30.4, "+0.2": 31.7}, "conductivity_over_the_bulk's_if_all_states_had_one_lifetime": 0.775}}, "density_of_states_at_the_chemical_potential_per_eV_and_atom_of_the_conductor": 0.917, "the_bulk's_density_of_states": 0.777, "mean_of_the_two_faces'_work_functions_eV": 5.7, "adsorption_energy_eV_per_atom": -3.01}, "RPBE": {"lengths_scaled_by": 1.0099, "ballistic_conductance_along": {"[11-20]": {"in_quanta_of_2e2_over_h_per_nm_of_width": 28.5, "per_area_of_the_cross_section_per_fOhm_m2": 1.28, "the_bulk's_per_fOhm_m2": 1.43, "over_the_bulk's": 0.892, "over_the_bare_film's": 0.859, "quanta_with_the_chemical_potential_shifted_by_eV": {"-0.2": 27.6, "-0.1": 28.4, "+0.1": 28.9, "+0.2": 30.8}, "conductivity_over_the_bulk's_if_all_states_had_one_lifetime": 0.674}, "[1-100]": {"in_quanta_of_2e2_over_h_per_nm_of_width": 30.3, "per_area_of_the_cross_section_per_fOhm_m2": 1.36, "the_bulk's_per_fOhm_m2": 1.38, "over_the_bulk's": 0.984, "over_the_bare_film's": 0.924, "quanta_with_the_chemical_potential_shifted_by_eV": {"-0.2": 29.7, "-0.1": 30.3, "+0.1": 30.3, "+0.2": 31.7}, "conductivity_over_the_bulk's_if_all_states_had_one_lifetime": 0.768}}, "density_of_states_at_the_chemical_potential_per_eV_and_atom_of_the_conductor": 0.998, "the_bulk's_density_of_states": 0.845, "mean_of_the_two_faces'_work_functions_eV": 5.5, "adsorption_energy_eV_per_atom": -2.68}}, "agreement_on_the_conductance_per_area": {"[11-20]": {"range_across_methods_as_percent_of_their_mean": 3, "it_is": "below the bulk's in every method"}, "[1-100]": {"range_across_methods_as_percent_of_their_mean": 3, "it_is": "within 3% of the bulk's in at least one method"}}, "inside_the_film": {"about": "In r²SCAN. The shares of the conductance along [11-20] weigh each state by its projections on the atoms' spheres, which favour d orbitals.", "layers": 8, "spacings_of_the_top_layers_in_the_bulk_and_here_A": [[2.132, 2.032], [2.132, 2.153], [2.132, 2.146]], "the_cover": {"atoms_per_nm2": 7.9, "height_over_the_conductor's_highest_atom_A": 1.65, "bonds_within_1.25_times_its_shortest_A": {"Ru": [2.11, 2.34, 2.34]}, "percent_of_the_conductance": 0.8}, "percent_of_the_conductance_by_layer_from_the_top": [["Ru2", 15.4], ["Ru2", 9.3], ["Ru2", 10.6], ["Ru2", 12.2], ["Ru2", 11.6], ["Ru2", 11.3], ["Ru2", 12.0], ["Ru2", 16.7]]}, "structure_in_r²SCAN": {"repeat_A": [[4.063, 2.3457, 0.0], [-1.3543, 2.3458, 0.0]], "currents'_directions": {"[11-20]": [1.0, 0.0, 0.0], "[1-100]": [0.0, -1.0, 0.0]}, "atoms_A": [["Ru", 2.736, 1.588, 7.553], ["Ru", 1.382, 0.807, 9.605], ["Ru", 2.735, 1.588, 11.747], ["Ru", 1.383, 0.807, 13.897], ["Ru", 2.738, 1.589, 16.018], ["Ru", 1.391, 0.812, 18.167], ["Ru", 2.736, 1.588, 20.335], ["Ru", 1.331, 0.777, 22.345], ["Ru", 4.087, 3.932, 7.551], ["Ru", 2.735, 3.152, 9.602], ["Ru", 4.091, 3.934, 11.74], ["Ru", 2.741, 3.155, 13.887], ["Ru", 4.091, 3.935, 16.012], ["Ru", 2.734, 3.151, 18.156], ["Ru", 4.095, 3.937, 20.294], ["Ru", 2.747, 3.158, 22.347], ["F", 0.2, 0.124, 23.997]]}, "run_times": ["r²SCAN relaxation of a bulk crystal, in VASP, 2 runs (2 atoms): 24 to 67 s each on 16 vCPUs (AMD EPYC).", "r²SCAN bands of a bulk crystal, in VASP (2 atoms): 178 s on 16 vCPUs (AMD EPYC).", "PBEsol relaxation of a bulk crystal, in VASP, 2 runs (2 atoms): 9 to 29 s each on 16 vCPUs (AMD EPYC).", "PBEsol bands of a bulk crystal, in VASP (2 atoms): 74 s on 16 vCPUs (AMD EPYC).", "RPBE relaxation of a bulk crystal, in VASP, 2 runs (2 atoms): 18 to 44 s each on 16 vCPUs (AMD EPYC, Intel Xeon).", "RPBE bands of a bulk crystal, in VASP (2 atoms): 67 s on 16 vCPUs (AMD EPYC).", "PBEsol relaxation of a film, in VASP, 10 runs (8 to 17 atoms): 135 to 5,797 s each on 16 vCPUs (AMD EPYC, Intel Xeon).", "r²SCAN relaxation of a film, in VASP, 3 runs (8 to 17 atoms): 361 to 8,488 s each on 16 vCPUs (AMD EPYC, Intel Xeon).", "r²SCAN single point of a film, in VASP, 7 runs (8 to 17 atoms): 322 to 2,772 s each on 16 vCPUs (AMD EPYC, Intel Xeon).", "r²SCAN bands of a film, in VASP, 2 runs (8 to 17 atoms): 538 to 3,875 s each on 16 vCPUs (AMD EPYC).", "r²SCAN single point of a bulk crystal, in VASP (2 atoms): 41 s on 16 vCPUs (AMD EPYC).", "PBEsol bands of a film, in VASP, 2 runs (8 to 17 atoms): 246 to 2,144 s each on 16 vCPUs (AMD EPYC).", "PBEsol single point of a bulk crystal, in VASP (2 atoms): 17 s on 16 vCPUs (AMD EPYC).", "RPBE bands of a film, in VASP, 2 runs (8 to 17 atoms): 246 to 2,161 s each on 16 vCPUs (AMD EPYC, Intel Xeon).", "RPBE single point of a bulk crystal, in VASP (2 atoms): 25 s on 16 vCPUs (Intel Xeon).", "PBEsol relaxation of a film, in VASP, which ended unfinished (17 atoms): 5,556 s on 16 vCPUs (AMD EPYC).", "r²SCAN relaxation of a film, in VASP, which ended unfinished (17 atoms): 13,401 s on 16 vCPUs (Intel Xeon).", "r²SCAN relaxation of a molecule, in VASP, 2 runs (2 atoms): 22 to 31 s each on 16 vCPUs (AMD EPYC).", "r²SCAN single point of a molecule, in VASP (2 atoms): 42 s on 16 vCPUs (AMD EPYC).", "PBEsol single point of a film, in VASP (8 atoms): 175 s on 16 vCPUs (Intel Xeon).", "PBEsol relaxation of a molecule, in VASP, 2 runs (2 atoms): 6 to 47 s each on 16 vCPUs (AMD EPYC).", "PBEsol single point of a molecule, in VASP (2 atoms): 12 s on 16 vCPUs (AMD EPYC).", "RPBE single point of a film, in VASP (8 atoms): 202 s on 16 vCPUs (AMD EPYC).", "RPBE relaxation of a molecule, in VASP, 2 runs (2 atoms): 8 to 17 s each on 16 vCPUs (AMD EPYC).", "RPBE single point of a molecule, in VASP (2 atoms): 12 s on 16 vCPUs (AMD EPYC)."]}